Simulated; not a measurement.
{"formula": "ScZr5Au6", "space_group": "Cm", "property": "magnetic ground state among collinear orders", "method": {"name": "r²SCAN", "program": "dft", "known_error": "On metals with no moment on V to Ni or in an f shell in our tests, it told rightly whether a magnet has a net moment or is an antiferromagnet in 4 of 7, gave moments to 7 of 18 that have no magnetic order, and made weak magnets' moments several times too large. Its competing phases and elements may have used any of our builds. Put on one zero, their energies agreed within 0.13 meV per atom in nine of ten, but about one magnetic run in fifty ended in another state."}, "notes": ["The moments are spins alone, and a site's is that within a sphere whose radius is about 0.4 of its atom's shortest bond.", "A label such as Zr3 counts that element's sites, in the structure's order.", "The values with spin–orbit coupling rest on a further run, with no atom moved and the spins started along c. All the others leave it out.", "The polarisation is averaged over about 0.1 eV.", "r²SCAN can give a metal moments that are too large, or that the real one lacks, and can choose the wrong order."], "caution": "Some of these results are doubtful; see the notes after them.", "structure": {"cell": {"a": 14.322, "b": 7.071, "c": 4.895, "beta": 106.97}, "sites": [["Sc", "2a", 0, 0, 0], ["Zr", "2a", 0.1826, 0, 0.5792], ["Zr", "2a", 0.3549, 0, 0.2965], ["Zr", "2a", 0.5042, 0, 0.9644], ["Zr", "2a", 0.6435, 0, 0.5806], ["Zr", "2a", 0.8096, 0, 0.28], ["Au", "4b", 0.1688, 0.2153, 0.057], ["Au", "4b", 0.3329, 0.2772, 0.801], ["Au", "4b", 0.495, 0.2946, 0.5069]], "relaxed_in": "r²SCAN", "starting_structure": "a calculated one from the Alexandria database"}, "values": {"magnetic_order": "ferromagnetic", "kind_of_order_is_decided_in_this_method": true, "net_moment_μB_per_formula_unit": 1.22, "magnetisation_T": 0.06, "site_moments_μB": {"Zr3": 0.4, "Zr5": 0.13, "Zr1": -0.08, "Zr4": 0.58, "Zr2": -0.27}, "spin_polarisation_at_fermi_level_percent": 10, "with_spin_orbit": {"sizes_of_spin_moments_μB": {"Zr": {"from": 0.07, "to": 0.57}}, "net_spin_moment_μB_per_formula_unit": 1.26}, "without_it_on_the_same_k_points": {"sizes_of_spin_moments_μB": {"Zr": {"from": 0.07, "to": 0.58}}, "net_spin_moment_μB_per_formula_unit": 1.29}}, "ground_state": {"method": "r²SCAN", "program": "dft", "energy_above_hull_meV_per_atom": 41}, "notes_on_the_results": {"notes": ["By their coarse meshes of k-points, the list's energies can be several meV off.", "The crystal's relaxation began in space group C2/m with 12 atoms in the primitive cell, and didn't keep that symmetry.", "The opposed moments on Zr are too small to count in the order's name, and over 0.5 μB they would make it ferrimagnetic.", "This is the lowest state found from 25 collinear starts. The list's distances and energies, per magnetic atom, are from rougher runs with fewer k-points, on the structure relaxed from parallel spins. With the two compared states relaxed and with the full k-points, the best other state (spins opposed in half of the pairs at 3.03 Å, all at 4.26 Å and none at 5.15 Å) lies 6.5 meV per magnetic atom higher. The list leaves out further states, from +0.8 up. The atoms that count as magnetic here are 2/5 of the Zr."]}}